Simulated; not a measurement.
{"formula": "SrSn4", "space_group": "Imma", "property": "Bader charges", "method": {"name": "r²SCAN, with Bader's analysis of the density", "program": "our DFT code", "known_error": "In our tests on over 100 crystals, our DFT code's and VASP's mean charges of an element differed by 0.01 e in the median, and by about 0.3 e at most, in perchlorates, where our DFT code's match a calculation with all the electrons."}, "notes": ["Sites are numbered by element in the order of the structure's list, and are given only where an element's atoms differ by 0.05 e or more.", "A Bader charge is not an oxidation state: in a salt it's usually smaller, and in an alloy it also counts how the atoms share the space.", "Our own script averages the atoms' charges, and gives any maximum of the density on a bond between two like atoms of a non-metal or metalloid to those atoms.", "Electrons between the atoms, as in an electride, count as an atom's unless the density has a maximum there.", "The values leave out spin–orbit coupling.", "The remaining notes are on the crystal's structure and ground state.", "r²SCAN puts grey tin, the reference for Sn, about 0.1 eV per atom too far below white tin, the metal (against the real difference in Mehl et al., arXiv:2010.07168). So a metal's formation energy can be about 0.1 eV too high for each Sn atom, as our fit to measured intermetallics also finds, with a wide scatter. That changes its energy above the hull only where elemental Sn is a competing phase."], "caution": "The crystal's structure or ground state is in some doubt; see the notes after the results.", "structure": {"cell": {"a": 4.838, "b": 7.06, "c": 16.993}, "sites": [["Sr", "4e", 0, 0.25, 0.3782], ["Sn", "4a", 0, 0, 0], ["Sn", "4e", 0, 0.25, 0.5857], ["Sn", "8h", 0, 0.0459, 0.8074]], "relaxed_in": "r²SCAN", "starting_structure": "a calculated one from the Alexandria database"}, "values": {"mean_charges_e": {"Sr": 1.35, "Sn": -0.34}, "charges_of_unlike_sites_e": {"Sn1": -0.33, "Sn2": -0.27, "Sn3": -0.37}, "mean_basin_volumes_Å3": {"Sr": 20.2, "Sn": 31.2}}, "ground_state": {"method": "r²SCAN", "program": "our DFT code", "energy_above_hull_meV_per_atom": 90, "magnetic_order": "none"}, "notes_on_the_results": {"notes": ["The remaining notes are on the crystal's structure and ground state.", "Another structure of this formula, a measured one (COD 4312755) in space group Cmcm, lies 21 meV per atom below the crystal."]}, "run_times": {"this_property": ["Our DFT code, r²SCAN single point with Bader charges (10 atoms, 320 k-points): 28 s on 4 vCPUs (AMD EPYC)."]}}